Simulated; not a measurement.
{"material": "perovskite SrZrO₃, as a (001) film at +1% biaxial strain", "wanted": "its permittivity, soft modes and gap, as a capacitor's dielectric", "series": ["perovskite SrMO₃, as a (001) film at +1% biaxial strain: M changes", "perovskite SrZrO₃, as a (001) film under biaxial strain: the strain changes", "perovskite AZrO₃, as a (001) film at +1% biaxial strain: A changes"], "method": "Plane-wave PAW DFT in VASP 6.6.1 (a patched build, r10 and r13), at 0 K and without spin, in a neutral periodic cell, Sr₄Zr₄O₁₂. It has a cutoff of 600 eV, mostly the GW potentials, a correction for Pulay stress, and 16 k-points, moved a quarter of a step off Γ. The learned potential PET-MAD searched for distortions from 34 shaken starts, in 2 orientations, and PBEsol relaxed its lowest 2 minima and went on from the lowest. Each functional relaxed the atoms and the lattice itself, and went on downhill wherever a vibration at Γ was unstable, alone or with a strain, whose stiffness was taken from the learned potential. So only distortions with this cell's period were tried. The film is a bulk cell with no surfaces, which can stretch and shear out of its plane. Its strain is counted from the stress-free cell's lattice in the same functional, made cubic at its own volume, and is positive in tension. Force constants are by central differences: along all 57 directions in PBEsol, and along the soft and polar ones (11 in r²SCAN+rVV10 and 11 in the LDA) in the others, with PBEsol's between the rest. Optical permittivities and Born charges are by perturbation theory, which VASP doesn't have for meta-GGAs. So each permittivity that is labelled r²SCAN+rVV10 has that functional's structure and forces, but PBEsol's optical part and Born charges on that structure. For fields of 1 MV/cm, the atoms are relaxed at fixed strain under the field's forces on their zero-field Born charges, with the symmetry that the field leaves. Gaps are on a finer mesh through Γ. A hybrid's is for the r²SCAN+rVV10 structure, as PBEsol's gap there plus the hybrid's change from it on a coarse mesh. The dielectric-dependent hybrid is PBE0 with its share of exact exchange set to 1 over PBEsol's mean optical permittivity there. In PBEsol the force constants and the relaxations in a field have a real-space grid twice as fine as the structure's, since the force on Zr is sensitive to it.", "definitions": "Permittivities are relative and at fixed strain, for one domain with classical ions at 0 K, and have no part from moving walls, hopping defects or carriers. a, b and c are the conventional axes of the ideal perovskite structure, as this cell deforms them. Where it shears them, values along a, b and c are along the three perpendicular directions that lie nearest to them. A mean is a third of the trace. A numerical range is for every force constant being 0.1 eV/Å² stiffer or softer, and a permittivity is given as over a value where a direction that carries a dipole is too flat to resolve. The permittivity between two fields is the change in electric displacement over the change in field, each applied to the relaxed cell. An axis's soft mode is the lowest transverse vibration that gives at least a tenth of the ions' permittivity along it, or else the one that gives most. Where several give about a tenth, a slight change in the forces can change which that is. Even with no strain, a film's plane can split equal vibrations, and so their share. A negative frequency is an imaginary one. A polar distortion is one that allows a polarisation which the ions on their ideal sites wouldn't, and may be only a dopant's off-centring. Shifts are from the nearest ideal sites, less the anions' mean shift. Their polarisation has no part from the electrons, and includes that of the atoms that move around a dopant or vacancy, which isn't ferroelectricity. Space groups hold within 0.012 Å, and coordinations are Hoppe's effective ones. A cell's framework is the bonds of the cations on Zr's sites, up to 1.3 times each one's mean length. The cell counts as its phase while it keeps most of the ideal framework's bonds, gains few others, and keeps roughly its shape, so it may be tilted, distorted, or rebuilt around a dopant.", "known_errors": ["Against measurements, where the first method is judged by marks that were set beforehand. In these checks alone, a cell with any polar distortion counts as having a 1/ε of 0, since none of the measured crystals is ferroelectric.", "1/ε of zirconates, hafnates, scandates and like perovskites at room temperature, in r²SCAN+rVV10, PBEsol and the LDA: 22 values are off by a mean 10%, 13% and 11%, or with signs −2.5%, −8% and −2.3% (mark 20%). That passes.", "1/ε between undoped oxides or their axes, in r²SCAN+rVV10, PBEsol and the LDA: 20 changes are off by 23%, 24% and 26% of their mean size (mark 50%); the sign is right in 20, 20 and 20 of 20 (mark 80%). That passes. Scored again afterwards, with each polar cell's own permittivity: 20 changes are off by 24%, 26% and 26% of their mean size; the sign is right in 20, 19 and 20 of 20.", "Anatase's soft mode under strain, with no measurement on strained rutile, in r²SCAN+rVV10, PBEsol and the LDA: 3 changes are off by 113%, 121% and 62% of their mean size (mark 50%); the sign is right in 3, 3 and 3 of 3 (mark 100%). That misses.", "The permittivity in a field has no check against measurements for such oxides.", "Undoped oxides' soft modes at room temperature, in r²SCAN+rVV10, PBEsol and the LDA: 11 values are off by a mean 17%, 27% and 15%, or with signs −14%, −27% and −9% (mark 15%). That misses.", "Lattice constants from rutile to RuO₂, IrO₂ and SnO₂, in r²SCAN+rVV10, PBEsol and the LDA: 6 changes are off by 10%, 17% and 16% of their mean size (mark 20%); the sign is right in 6, 6 and 6 of 6 (mark 100%). That passes.", "Undoped oxides' lattice constants at room temperature, in r²SCAN+rVV10, PBEsol and the LDA: 12 values are off by a mean 0.2%, 0.3% and 1.2%, or with signs −0.2%, −0.3% and −1.2% (mark 0.5%). That passes.", "Undoped oxides' optical permittivity, which for the first method is PBEsol's on its structure, in r²SCAN+rVV10, PBEsol and the LDA: 7 values are off by a mean 15%, 16% and 15%, or with signs 15%, 16% and 15% (mark 10%). That misses.", "Undoped oxides' gaps, mostly optical ones, in HSE06, the dielectric-dependent hybrid, r²SCAN+rVV10, PBEsol and the LDA: 18 values are off by a mean 8%, 6%, 29%, 42% and 40%, or with signs −2.6%, 3.0%, −29%, −42% and −40% (mark 10%); 11 changes are off by 38%, 20%, 38%, 48% and 43% of their mean size (mark 50%); the sign is right in 10, 11, 10, 9 and 10 of 11 (mark 80%). That passes.", "A ferroelectric cell's permittivity is that of one frozen domain. So a dopant or strain that makes it more polar can lower it here, and yet raise it at room temperature, by bringing the Curie point nearer. No such permittivity has a check against measurements.", "A finer k-mesh moved a soft mode's force constant by up to 0.1 eV/Å² in rutile, anatase and SrTiO₃, which is about 3% of a permittivity of 100, and 30% of one of 1,000. Equivalent axes can differ by as much. Four cases were repeated whole on finer meshes, which moved their gaps by under 1%.", "In the first 63 repeats in Quantum ESPRESSO, with other potentials, PBEsol's 1/ε differed by a median 3%. Soft crystals differed more: KTaO₃'s permittivity was about 330 here and 2,500 there, and BaO's 109 and 75.", "The learned potential slightly favours polar forms. Of the first 135 cells that were searched again from another seed, two ended lower, by 1 and 4 meV per formula unit. "], "static_permittivity_normal_to_the_film": {"r²SCAN+rVV10": 33.7, "PBEsol": 36.9, "LDA": 33.1}, "static_permittivity_along_a_b_c": {"r²SCAN+rVV10": [38.7, 38.7, 33.7], "PBEsol": [41.9, 41.9, 36.9], "LDA": [35.8, 35.8, 33.1]}, "mean_static_permittivity": {"r²SCAN+rVV10": 37.0, "PBEsol": 40.2, "LDA": 34.9}, "principal_static_permittivities": {"r²SCAN+rVV10": [33.7, 35.3, 42.0], "PBEsol": [36.9, 38.8, 45.0], "LDA": [33.1, 33.3, 38.2]}, "optical_permittivity_along_a_b_c": {"PBEsol on the r²SCAN+rVV10 structure": [4.68, 4.68, 4.64], "PBEsol": [4.69, 4.69, 4.64], "LDA": [4.68, 4.68, 4.63]}, "normal to the film": {"static_permittivity's_numerical_range": {"r²SCAN+rVV10": [32.8, 34.7], "PBEsol": [35.8, 38.2], "LDA": [32.2, 34.2]}, "permittivity_between_fields_of_±1_MV_per_cm": {"r²SCAN+rVV10": 33.6, "PBEsol": 36.8, "LDA": 32.6}, "polarisation_gained_in_each_field_uC_per_cm2": {"r²SCAN+rVV10": [2.89, 2.89], "PBEsol": [3.17, 3.17], "LDA": [2.8, 2.8]}, "energy_stored_in_each_field_J_per_cm3": {"r²SCAN+rVV10": [1.45, 1.45], "PBEsol": [1.58, 1.58], "LDA": [1.41, 1.41]}}, "soft_mode_along_a_b_c_per_cm": {"r²SCAN+rVV10": [135, 135, 116], "PBEsol": [131, 131, 111], "LDA": [143, 143, 116]}, "its_share_of_the_ions'_permittivity": {"r²SCAN+rVV10": [0.21, 0.21, 0.22], "PBEsol": [0.22, 0.22, 0.3], "LDA": [0.2, 0.2, 0.29]}, "the_cell's_lowest_and_highest_optical_vibration_per_cm": {"PBEsol": [87, 766]}, "gap_eV": {"r²SCAN+rVV10": 4.27, "PBEsol": 3.73, "LDA": 3.77, "HSE06": 5.33, "dielectric-dependent hybrid": 5.75}, "dielectric-dependent_hybrid's_share_of_exact_exchange": 0.214, "space_group": {"r²SCAN+rVV10": "Pnma", "PBEsol": "Pnma", "LDA": "Pnma"}, "a_b_c_A": {"r²SCAN+rVV10": [4.141, 4.141, 4.069], "PBEsol": [4.13, 4.13, 4.058], "LDA": [4.096, 4.096, 4.022]}, "angles_deg": {"r²SCAN+rVV10": [90.0, 90.0, 90.0], "PBEsol": [90.0, 90.0, 90.0], "LDA": [90.0, 90.0, 90.0]}, "volume_per_formula_unit_A3": {"r²SCAN+rVV10": 69.79, "PBEsol": 69.23, "LDA": 67.47}, "mean_polar_shift_of_Zr_along_a_b_c_A": {"r²SCAN+rVV10": [0.0, 0.0, 0.0], "PBEsol": [0.0, 0.0, 0.0], "LDA": [0.0, 0.0, 0.0]}, "mean_angle_at_the_anions_that_join_octahedra_deg": {"r²SCAN+rVV10": 156.1, "PBEsol": 155.5, "LDA": 154.6}, "as_a_film": {"normal_along_a_b_c": [0.0, 0.0, 1.0], "mean_stress_in_the_plane_GPa": {"r²SCAN+rVV10": 3.0, "PBEsol": 2.9, "LDA": 3.0}, "energy_over_the_stress-free_cell_meV_per_formula_unit": {"r²SCAN+rVV10": 12.8, "PBEsol": 12.7, "LDA": 12.8}}, "what_explains_them_in_r²SCAN+rVV10": {"by_element": {"Sr": {"mean_bond_A": 2.689, "shortest_bond_A": 2.524, "coordination": 7.9, "largest_shift_A": 0.17, "mean_PBEsol_born_charge_along_a_b_c_e": [2.52, 2.52, 2.43]}, "Zr": {"mean_bond_A": 2.104, "shortest_bond_A": 2.088, "coordination": 6.0, "largest_shift_A": 0.0, "mean_PBEsol_born_charge_along_a_b_c_e": [5.91, 5.91, 6.0]}, "O": {"largest_shift_A": 0.47, "mean_PBEsol_born_charge_along_a_b_c_e": [-2.81, -2.81, -2.81]}}, "framework's_bonds": {"ideal": 24, "lost": 0, "new": 0}, "valence_edge": {"over_the_mean_potential_at_the_oxygen_cores_eV": 121.48, "elements'_shares": {"O": 0.95}}, "conduction_edge": {"over_the_mean_potential_at_the_oxygen_cores_eV": 125.75, "elements'_shares": {"Zr": 0.86, "Sr": 0.08, "O": 0.06}}}, "changes": {"from": "perovskite SrZrO₃, as a (001) film at 0% biaxial strain", "1000 over the static permittivity normal to the film": {"r²SCAN+rVV10": -0.1, "PBEsol": -0.8, "LDA": -1.1, "methods_agree_on_the_sign": "too close to tell"}, "1000 over the mean static permittivity": {"r²SCAN+rVV10": -1.9, "PBEsol": -1.8, "LDA": -1.2, "methods_agree_on_the_sign": "yes"}, "the permittivity between fields of ±1 MV/cm normal to the film": {"r²SCAN+rVV10": -0.1, "PBEsol": 0.8, "LDA": 0.6, "methods_agree_on_the_sign": "too close to tell"}, "the gap, in eV": {"r²SCAN+rVV10": -0.02, "PBEsol": -0.03, "LDA": -0.03, "HSE06": -0.02, "dielectric-dependent hybrid": -0.02, "methods_agree_on_the_sign": "too close to tell"}}, "r²SCAN+rVV10_structure": {"cell_A": [[4.141, 4.141, 0.0], [4.141, -4.141, 0.0], [0.0, 0.0, -8.139]], "fractional_positions": {"Sr": "0.9936 0.9718 0.5000; 0.0064 0.0282 0.0000; 0.5064 0.4718 0.5000; 0.4936 0.5282 0.0000", "Zr": "0.0000 0.5000 0.7500; 0.0000 0.5000 0.2500; 0.5000 0.0000 0.7500; 0.5000 0.0000 0.2500", "O": "0.0779 0.5183 0.5000; 0.9221 0.4817 0.0000; 0.2810 0.2813 0.7905; 0.4221 0.0183 0.5000; 0.2810 0.2813 0.2095; 0.5779 0.9817 0.0000; 0.2190 0.7813 0.7905; 0.2190 0.7813 0.2095; 0.7810 0.2187 0.7095; 0.7190 0.7187 0.7095; 0.7810 0.2187 0.2905; 0.7190 0.7187 0.2905"}}, "run_times": ["a search with the learned potential PET-MAD, 2 runs (20 atoms): 70 to 71 s each on 16 vCPUs (AMD EPYC).", "PBEsol relaxation in VASP, 5 runs (20 atoms): 110 to 218 s each on 16 vCPUs (AMD EPYC, Intel Xeon).", "PBEsol forces on displaced atoms in VASP, 6 runs (20 atoms): 511 to 861 s each on 16 vCPUs (AMD EPYC, Intel Xeon).", "r²SCAN+rVV10 relaxation in VASP, 2 runs (20 atoms): 547 to 877 s each on 16 vCPUs (AMD EPYC, Intel Xeon).", "PBEsol permittivity and Born charges by perturbation theory in VASP, 3 runs (20 atoms): 598 to 721 s each on 16 vCPUs (AMD EPYC).", "r²SCAN+rVV10 forces on displaced atoms in VASP, 4 runs (20 atoms): 639 to 725 s each on 16 vCPUs (AMD EPYC, Intel Xeon).", "r²SCAN+rVV10 relaxation under constant forces in VASP (20 atoms): 738 s on 16 vCPUs (Intel Xeon).", "r²SCAN+rVV10 levels on a fine mesh in VASP (20 atoms): 442 s on 16 vCPUs (AMD EPYC).", "PBEsol relaxation under constant forces in VASP (20 atoms): 320 s on 16 vCPUs (Intel Xeon).", "PBEsol levels on a fine mesh in VASP, 3 runs (20 atoms): 217 to 232 s each on 16 vCPUs (AMD EPYC).", "LDA relaxation in VASP, 2 runs (20 atoms): 265 to 297 s each on 16 vCPUs (AMD EPYC).", "LDA forces on displaced atoms in VASP, 3 runs (20 atoms): 176 to 689 s each on 16 vCPUs (AMD EPYC).", "LDA permittivity and Born charges by perturbation theory in VASP (20 atoms): 527 s on 16 vCPUs (Intel Xeon).", "LDA relaxation under constant forces in VASP (20 atoms): 136 s on 16 vCPUs (Intel Xeon).", "LDA levels on a fine mesh in VASP (20 atoms): 166 s on 16 vCPUs (AMD EPYC).", "HSE06 single point in VASP, 2 runs (20 atoms): 454 to 479 s each on 32 vCPUs (AMD EPYC, Intel Xeon).", "dielectric-dependent hybrid single point in VASP (20 atoms): 411 s on 32 vCPUs (Intel Xeon)."]}